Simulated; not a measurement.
{"formula": "PdPt7Cu4", "space_group": "P-3m1", "property": "electric field gradients and quadrupole couplings", "method": {"name": "r²SCAN", "program": "dft", "known_error": "In our tests on 74 crystals, none a known magnet or with a U, 83 quadrupole couplings lay typically 10% from the measured ones, but small ones can be far off, and in four salts with nearly degenerate d orbitals Fe's Mössbauer splittings were mostly 1.6 to 3 times too large."}, "notes": ["Spin–orbit coupling is left out, which can move the gradients at and beside Pt. In our tests it moved some heavy elements' by next to nothing, and Bi's in Bi₂Se₃ by over half.", "The gradients are those of the magnetic state, whose order, uneven filling of the orbitals or slight distortion can give a site a gradient or an asymmetry that the structure's symmetry forbids."], "caution": "Some of these results are doubtful; see the notes after them.", "values": {"sites": null}, "structure": {"cell": {"a": 2.725, "c": 26.423}, "sites": [["Pd", "1a", 0, 0, 0], ["Pt", "1b", 0, 0, 0.5], ["Pt", "2c", 0, 0, 0.2482], ["Pt", "2d", "1/3", "2/3", 0.0888], ["Pt", "2d", "1/3", "2/3", 0.34], ["Cu", "2d", "1/3", "2/3", 0.5804], ["Cu", "2d", "1/3", "2/3", 0.8315]], "relaxed_in": "r²SCAN", "starting_structure": "a calculated one from the Alexandria database"}, "ground_state": {"method": "r²SCAN", "program": "dft", "energy_above_hull_meV_per_atom": 19, "magnetic_order": "ferromagnetic", "kind_of_order_is_decided_in_this_method": false}, "notes_on_the_results": {"notes": ["The gradients are for atoms at rest. Vzz is the tensor's principal value of largest size, in 10²¹ V/m², and η its asymmetry. A site's number counts its element's sites in the structure's order. None is given as a value, since a gradient at Pt didn't settle.", "At Pt1, Vzz = +3.14 along c and η = 0. A coarser mesh of k-points changes it by 15%.", "The gradient at Pt2 didn't settle, since its Vzz of about −3.02 changes by 0.90 on a coarser mesh of k-points.", "The gradient at Pt3 didn't settle, since its Vzz of about −1.59 changes by 0.64 on a coarser mesh of k-points.", "The gradient at Pt4 didn't settle, since its Vzz of about −3.41 changes by 0.94 on a coarser mesh of k-points.", "By Löwdin's projections, Pt1's d orbitals hold 9.07 electrons, and dxy + dx²−y² − (dxz + dyz)/2 − dz² is −0.24, with z along the axis of Vzz. These counts move charge from anions to cations, so they compare only between sites with like neighbours, and to about 0.03 electron. A positive imbalance makes Vzz more positive, but uneven p orbitals, which aren't counted, often outweigh it.", "Vzz at other sites: Pd −1.62, Cu1 −2.11, Cu2 −2.07.", "At another element's site that isn't called unsure, a coarser mesh of k-points may change the gradient by up to a quarter, or by 0.04 × 10²¹ V/m² where it is small.", "The remaining notes are on the crystal's structure and ground state.", "The magnetic order is undecided, since the lowest states are too close to rank with confidence. DFT often gives a metal weak moments that the real one lacks, so this one's may not be real."]}, "run_times": {"this_property": ["r²SCAN single point with electric field gradients, 2 runs (12 atoms, spin-polarised, 800 eV cutoff): 68 s (648 k-points) and 2.4 min (1,152 k-points) on 16 vCPUs.", "r²SCAN single point (12 atoms, 648 k-points, spin-polarised): 32 s on 16 vCPUs (AMD EPYC).", "Together these used 65 vCPU-minutes."]}}